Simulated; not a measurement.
{"formula": "Li4SrCaSi2O8", "space_group": "Pbcm", "property": "effective masses", "method": {"name": "r²SCAN without spin–orbit coupling or phonons, as the bare bands' conductivity masses, averaged over each edge's carriers at 300 K", "program": "The DFT code and BoltzTraP2 26.3.1", "known_error": "We have no test on bands as narrow as its holes', whose masses depend strongly on the functional, and whose real carriers often hop as small polarons, while in our tests the electrons' masses of 12 semiconductors were 8% off HSE06's."}, "notes": ["A carrier's mass is the harmonic mean over directions.", "The distance to the next band is the least at one k-point, among the states within 0.1 eV of the edge.", "A density-of-states mass gives the effective density of states at 300 K, and can lie under the conductivity mass where a band isn't parabolic.", "The remaining notes are on the crystal's structure and ground state.", "The gap in r²SCAN is typically 20 to 30% too narrow, by our tests."], "values": {"electron_mass_mₑ": 0.62, "electron_masses_by_direction_mₑ": {"along a": 0.6, "along c": 0.61, "along b": 0.66}, "electron_density_of_states_mass_mₑ": 0.61, "effective_density_of_conduction_states_at_300_K_per_cm3": 1.2e+19, "conduction_bottom_at": "Γ", "distance_to_the_next_conduction_band_eV": 0.42, "hole_mass_mₑ": 3.8, "hole_masses_by_direction_mₑ": {"along c": 2.8, "along b": 3.8, "along a": 6.0}, "hole_density_of_states_mass_mₑ": 3.3, "effective_density_of_valence_states_at_300_K_per_cm3": 1.5e+20, "valence_top_at": "Γ", "distance_to_the_next_valence_band_eV": 0.0}, "structure": {"cell": {"a": 4.975, "b": 9.911, "c": 14.031}, "sites": [["Li", "8e", 0.0162, 0.2236, 0.1281], ["Li", "8e", 0.458, 0.5032, 0.628], ["Sr", "4d", 0.4454, 0.7317, 0.25], ["Ca", "4a", 0, 0, 0], ["Si", "4c", 0.5173, 0.25, 0], ["Si", "4d", 0.0255, 0.4753, 0.25], ["O", "4d", 0.0791, 0.3114, 0.25], ["O", "4d", 0.2983, 0.0001, 0.25], ["O", "8e", 0.1661, 0.5448, 0.1555], ["O", "8e", 0.2894, 0.6648, 0.5733], ["O", "8e", 0.3215, 0.1506, 0.0617]], "relaxed_in": "r²SCAN", "starting_structure": "a calculated one from the Materials Project"}, "ground_state": {"method": "r²SCAN", "program": "dft", "energy_above_hull_meV_per_atom": 0, "magnetic_order": "none"}, "run_times": {"this_property": ["r²SCAN single point with band energies, 6 runs (64 atoms, 16 k-points): from 21 s (bands at 22 k-points) to 2.5 min (bands at 180 k-points) on 16 vCPUs (AMD EPYC), summing to 8.1 min.", "BoltzTraP2, band interpolation and Boltzmann transport (64 atoms, 18 bands, 345 irreducible k-points): 9 s on 4 vCPUs (AMD EPYC).", "Together these used 2.2 vCPU-hours."]}}